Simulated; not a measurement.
{"formula": "TaNb2VTe8", "space_group": "R3m", "property": "magnetocrystalline anisotropy and orbital moments", "method": {"name": "r²SCAN with spin–orbit coupling, in the projected form, by second variation, summed by tetrahedra", "program": "dft", "known_error": "On 20 ferromagnetic metals in our tests, given their measured structures and orders, it had the measured easy direction for 16 and the anisotropy constant within a factor of two for 10, but another order can reverse its sign. r²SCAN has no unique form for spins that can tilt. On 60 random magnets with small cells, in the DFT code but with smearing, older PAW data and coarser k-meshes, the spin–orbit part in its multicollinear form, which we trust less, differed from the projected form's by a median of 21%, and had the other sign for 6. In the projected form, second variation came within 10% of self-consistent runs for 56 of the 58 of those that had both."}, "notes": ["With so heavy an element, second variation can be a third off a self-consistent result.", "The anisotropy is for 0 K, and includes the dipolar energy. We haven't tested the orbital moments against measurements.", "An element's sites are numbered as they come in the structure.", "The remaining notes are on the crystal's structure and ground state.", "r²SCAN+rVV10 can give a metal moments that are too large, or that the real one lacks, and can choose the wrong order."], "caution": "The crystal's structure or ground state is in some doubt; see the notes after the results.", "structure": {"cell": {"a": 3.686, "c": 83.108}, "sites": [["Ta", "3a", 0, 0, 0], ["Nb", "3a", 0, 0, 0.249], ["Nb", "3a", 0, 0, 0.7511], ["V", "3a", 0, 0, 0.5002], ["Te", "3a", 0, 0, 0.0624], ["Te", "3a", 0, 0, 0.1064], ["Te", "3a", 0, 0, 0.3115], ["Te", "3a", 0, 0, 0.3552], ["Te", "3a", 0, 0, 0.5605], ["Te", "3a", 0, 0, 0.6045], ["Te", "3a", 0, 0, 0.8131], ["Te", "3a", 0, 0, 0.8541]], "relaxed_in": "r²SCAN+rVV10", "starting_structure": "a calculated one, made by putting other elements into a structure from the Materials Project or the Crystallography Open Database and relaxing it with the learned potential PET-OMat"}, "values": {"anisotropy_constant_MJ_per_m3": -6.59, "anisotropy_energy_meV_per_magnetic_atom": -3.4, "easy_plane_at_right_angles_to": "c", "direction_is_clear_of_the_k_point_error": true, "spin_magnetisation_T": 0.13, "orbital_moments_μB": {"spins along c": {"Ta": -0.037, "Nb1": -0.009, "Nb2": -0.01, "V": -0.011, "Te5": 0.0, "Te7": 0.011, "Te8": 0.011}, "spins along a": {"Ta": 0.007, "Nb1": 0.027, "Nb2": 0.028, "V": 0.01, "Te5": -0.002, "Te7": 0.017, "Te8": 0.017}}}, "ground_state": {"method": "r²SCAN+rVV10", "program": "dft", "energy_above_hull_meV_per_atom": 45, "magnetic_order": "ferromagnetic", "kind_of_order_is_decided_in_this_method": false}, "notes_on_the_results": {"notes": ["Spin–orbit coupling is added to the collinear state by second variation. In r²SCAN the spin moments within atomic spheres are Ta 0.45, Nb1 0.59, Nb2 0.59, V 1.33, Te7 −0.14, Te8 −0.14 μB. The magnetic atoms are taken to be those of Ta, Nb1, Nb2 and V.", "The spins lie in the plane at right angles to c. Along c they cost 3.35 meV per magnetic atom more, so K = −6.59 MJ/m³, to within about 0.25 from the k-points and how they are summed.", "In meV per magnetic atom, the energy along a less that along c is made of −3.09 from spin–orbit coupling in second variation with smearing, −0.26 from removing the smearing and −0.01 from the dipolar fields between the atoms (without a sample's shape). Half the change in each element's spin–orbit energy is Ta −1.32, Nb −0.56, V −0.03, Te −0.84. That splits what two elements cause together equally between them, and would add up to the first part if second order were exact.", "Orbital moments are means over a site's atoms, projected on orthogonalised (Löwdin) atomic orbitals, in second variation, and positive where parallel to the atom's spin.", "The anisotropy field 2|K|/M would be 132.0 T, but no field, magnetic hardness or energy product is given as a value where μ₀M is under 0.2 T.", "The dipolar part is summed over the spin density of the run without spin–orbit coupling. It leaves out each atom's field on itself, taking an atom to be all the points that lie nearest to it.", "In its projected form, r²SCAN sees the spin density only along the direction that is being tested, so a tilt of the spins away from that direction has no exchange field.", "The finest k-mesh has 968 points. The directions' energies are summed on it by tetrahedra, which have no smearing but converge more slowly with the k-mesh. The density, the spin and orbital moments and the elements' shares have a Gaussian smearing of 0.1 eV. The PAW data and the cutoff, of 429 eV, are the defaults of the DFT code.", "The remaining notes are on the crystal's structure and ground state.", "The magnetic order is undecided, since the lowest states are too close to rank with confidence."]}, "run_times": {"this_property": ["r²SCAN single point (12 atoms, 121 k-points, spin-polarised): 80 s on 4 vCPUs (Intel Xeon).", "NumPy and SciPy, dipolar sum over the spin density: 10 s on 4 vCPUs (Intel Xeon).", "r²SCAN single point with force-theorem magnetic anisotropy, continued from the converged state, 2 runs (12 atoms, 121 k-points, spin-polarised): 3.0 min and 5.8 min (968-point k-mesh for the non-self-consistent bands) on 4 vCPUs (Intel Xeon).", "Together these used 41 vCPU-minutes."]}}